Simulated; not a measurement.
{"formula": "CoSb3", "space_group": "Im-3", "property": "Seebeck coefficient against doping and temperature", "of": {"carriers": "holes"}, "method": {"name": "Boltzmann equation at a constant relaxation time, on r²SCAN's bands with spin–orbit coupling", "program": "The DFT code and BoltzTraP2 26.3.1", "known_error": "In our tests on 18 doped crystals with gaps under 1 eV in r²SCAN, it missed 76 measured coefficients by 24 μV/K in the median, and nine in ten by under 100."}, "notes": ["BoltzTraP2 interpolated the bands from 117 k-points that symmetry leaves distinct, and misses further points near the edges by about 4 meV.", "In an intermetallic compound of a transition metal, HSE06 can make the gap far too wide.", "The undoped values hang on the gap, and the coefficient above all on the assumption that electrons and holes have the same relaxation time. At 300 K they hold only for a perfect crystal, since a real one's defects can outnumber so few carriers.", "Each mass is that of one parabolic band with as many holes and the same conductivity or Seebeck coefficient. Those are of the holes alone, and count the undoped crystal's own among them.", "While one sign of carrier conducts, the coefficient depends on how the relaxation time changes with energy, and not on its length. The second set of values has scattering in proportion to the density of states, which in doped crystals missed measurements by more, nearly always falling short, and sometimes had the wrong sign.", "Doping only moves the Fermi level in the static crystal's bands, which is crude at 10²¹ per cm³. Phonon drag and polarons are left out, and whether the crystal can be so doped or so heated isn't calculated."], "caution": "Some of these results are doubtful; see the notes after them.", "values": {"net_doping_per_cm3": [1e+18, 1e+19, 1e+20, 1e+21], "seebeck_coefficient_microvolt_per_K": {"300 K": [216, 80, 83, 50], "600 K": [277, 176, 141, 94], "900 K": [138, 220, 203, 127]}, "seebeck_coefficient_with_scattering_by_density_of_states_microvolt_per_K": {"300 K": [151, 29, -46, -63], "600 K": [226, 81, -15, -101], "900 K": [184, 145, 31, -78]}, "conductivity_over_relaxation_time_1e18_per_ohm_m_s": {"300 K": [0.21, 1.6, 8.9, 40], "600 K": [0.21, 1.3, 6.9, 30], "900 K": [0.72, 1.1, 4.8, 24]}, "undoped_seebeck_coefficient_microvolt_per_K": {"300 K": 415, "600 K": 216, "900 K": 122}, "undoped_seebeck_coefficient_with_scattering_by_density_of_states_microvolt_per_K": {"300 K": 642, "600 K": 283, "900 K": 189}, "undoped_conductivity_over_relaxation_time_1e18_per_ohm_m_s": {"300 K": 0.00058, "600 K": 0.11, "900 K": 0.69}, "undoped_carriers_of_each_sign_per_cm3": {"300 K": 2100000000000000.0, "600 K": 6.1e+17, "900 K": 7.1e+18}, "fermi_level_below_the_valence_band_top_eV": {"300 K": [0.01, 0.12, 0.34, 0.48], "600 K": [-0.05, 0.08, 0.27, 0.44], "900 K": [-0.04, 0.0, 0.18, 0.39]}, "conductivity_mass_in_electron_masses": {"300 K": [0.13, 0.17, 0.32, 0.7], "600 K": [0.18, 0.21, 0.41, 0.93], "900 K": [0.37, 0.39, 0.59, 1.2]}, "seebeck_mass_in_electron_masses": {"300 K": [0.11, 0.13, 0.62, 1.7], "600 K": [0.15, 0.18, 0.6, 1.7], "900 K": [0.36, 0.39, 0.72, 1.6]}, "highest_power_factor_over_relaxation_time_1e10_W_per_m_K2_s": {"300 K": 16, "600 K": 29, "900 K": 39}, "doping_at_that_power_factor_per_cm3": {"300 K": 4e+20, "600 K": 6e+20, "900 K": 8e+20}, "seebeck_coefficient_at_that_power_factor_microvolt_per_K": {"300 K": 83, "600 K": 116, "900 K": 138}, "with_a_coefficient_of_at_least_100_microvolt_per_K": {"highest_power_factor_over_relaxation_time_1e10_W_per_m_K2_s": {"300 K": 1.2}, "doping_at_that_power_factor_per_cm3": {"300 K": 3e+18}, "seebeck_coefficient_at_that_power_factor_microvolt_per_K": {"300 K": 137}}, "gap_of_these_bands_eV": 0.4}, "structure": {"cell": {"a": 9.056}, "sites": [["Co", "8c", 0.25, 0.25, 0.25], ["Sb", "24g", 0, 0.1586, 0.334]], "relaxed_in": "r²SCAN", "starting_structure": "a measured one from the Crystallography Open Database"}, "ground_state": {"method": "r²SCAN", "program": "dft", "energy_above_hull_meV_per_atom": 0, "magnetic_order": "none"}, "notes_on_the_results": {"notes": ["The undoped crystal's own electrons and holes change the coefficient by 10 μV/K or more up to 10¹⁸ per cm³ at 600 K and up to 10¹⁹ at 900 K, and the second set's often at heavier doping and lower temperature too. Those values hang on the gap, and on giving electrons and holes the same relaxation time. HSE06 gives these bands a gap of 0.65 eV.", "The bands have a gap of 0.40 eV, against a gap of 0.43 eV without spin–orbit coupling.", "Within 0.3 eV of their top, the valence bands have maxima at Γ (one valley).", "The highest power factor is sought among the dopings of 10¹⁷ to 10²¹ per cm³ that give the coefficient the carriers' own sign, and leave the Fermi level within 0.5 eV of the gap. At 300 K its coefficient is under 100 μV/K in size, so the carriers' own conduction of heat would leave a poor thermoelectric.", "The remaining notes are on the crystal's structure and ground state.", "In r²SCAN, a gap as narrow as this crystal's is often half the real one, or less."]}, "run_times": {"this_property": ["r²SCAN+SOC single point with band energies, 4 runs (16 atoms, 4×4×4 k-mesh): from 12 s (bands at 11 k-points) to 53 s (bands at 76 k-points) on 16 vCPUs (AMD EPYC), summing to 2.2 min.", "BoltzTraP2, band interpolation and Boltzmann transport (16 atoms, 15 bands, 117 irreducible k-points): 5 s on 4 vCPUs (AMD EPYC).", "BoltzTraP2, band interpolation and search for valleys (16 atoms, 15 bands, 117 irreducible k-points): 5 s on 4 vCPUs (AMD EPYC).", "Together these used 36 vCPU-minutes."]}}